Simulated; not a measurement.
{"formula": "MgAl2TiO6", "space_group": "R3", "property": "Pockels effect", "method": {"name": "r²SCAN perturbation theory for χ⁽²⁾, the Raman tensors, the Born charges and the vibrations at Γ, in a clamped cell at 0 K and at low optical frequency", "program": "The DFT code, with our own scripts for combining those by Veithen, Gonze and Ghosez's formula", "known_error": "In our tests on ten bulk crystals with gaps over 1.5 eV in r²SCAN, a main entry was typically 16% from the measured one and 0.6 to 1.3 times it, but three or four times off against films of AlN and GaN, and other entries were rougher."}, "notes": ["r is in Voigt's notation, with x along a and z along c. Symmetry gives the entries that aren't listed, and all change sign in the inverted crystal.", "Each largest value is over all polarisations of the light and directions of the field. The field's sense, which isn't given, is the one that makes r positive, and its parts' signs follow that.", "A field E changes the refractive index n by −n³rE/2.", "The remaining notes are on the crystal's structure and ground state.", "In a wide-gap oxide of Ti, V, Nb, Ta, Mo or W, the gap in r²SCAN is typically 0 to 15% below the measured edge of absorption, by our tests."], "values": {"largest_r_pm_per_V": 3.61, "largest_n3r_pm_per_V": 25.6, "largest_n3r_over_the_permittivity_along_the_field_pm_per_V": 1.7, "of_the_largest_r": {"light_polarised": "along c", "field": "along c", "electrons_part_pm_per_V": 0.98, "ions_part_pm_per_V": 2.63, "clamped_permittivity_along_the_field": 15.0, "vibrations_that_give_most": [{"frequency_cm-1": 300, "part_pm_per_V": 1.44, "kinetic_energy": "41% on Mg, 35% on O and 19% on Ti"}, {"frequency_cm-1": 474, "part_pm_per_V": 0.43, "kinetic_energy": "80% on O"}]}, "r_pm_per_V": {"r33": -3.61, "r11": -2.56, "r22": 1.1, "r13": 0.55, "r51": -0.48, "r41": -0.32}, "electrons_parts_pm_per_V": {"r33": -0.98, "r11": -1.02, "r22": 0.27, "r13": 0.06, "r51": 0.06, "r41": 0.0}, "ions_parts_pm_per_V": {"r33": -2.63, "r11": -1.54, "r22": 0.83, "r13": 0.49, "r51": -0.55, "r41": -0.32}, "refractive_indices_for_light_polarised": {"across c": 1.992, "along c": 1.921}}, "structure": {"cell": {"a": 4.918, "c": 13.263}, "sites": [["Mg", "3a", 0, 0, 0], ["Al", "3a", 0, 0, 0.2132], ["Al", "3a", 0, 0, 0.7088], ["Ti", "3a", 0, 0, 0.5036], ["O", "9b", 0.03, 0.3474, 0.7814], ["O", "9b", 0.0552, 0.7004, 0.2782]], "relaxed_in": "r²SCAN", "starting_structure": "a calculated one from the Alexandria database"}, "ground_state": {"method": "r²SCAN", "program": "dft", "energy_above_hull_meV_per_atom": 46, "magnetic_order": "none"}, "notes_on_the_results": {"notes": ["The electrons' response keeps r²SCAN's own gap, which is about 3.9 eV on its k-mesh, though a mesh can miss the band edges. The cell is clamped, as above its acoustic resonances, so the part that a piezoelectric strain adds is left out.", "The product n³r is largest for about the same light and field as r.", "The ratio of n³r to the clamped permittivity along the field is largest for about the same light and field as r."]}, "run_times": {"this_property": ["r²SCAN DFPT Raman tensors and χ⁽²⁾ with their ground state (10 atoms, 4×4×4 k-mesh, further k-points of its own for the field's response): 37 s on 16 vCPUs (Intel Xeon).", "r²SCAN DFPT Γ-point phonons, permittivity and Born charges with their ground state (10 atoms, 100 k-points, further k-points of its own for the field's response): 15 s on 16 vCPUs (Intel Xeon).", "Together these used 14 vCPU-minutes."]}}